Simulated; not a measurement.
{"formula": "KTaWO6", "space_group": "Ima2", "property": "orbital make-up of the electronic states", "method": {"name": "r²SCAN, with Löwdin's projections of the states", "program": "our DFT code", "known_error": "In our tests on 61 crystals, our DFT code and VASP agreed within 0.05 eV on a centre and 1 point on a share nine times in ten, but another choice of orbitals often changes a share by 10 to 60% of itself, and typically moves a centre by 0.1 eV, or by 0.3 for an early metal's d and 0.7 for a metal's p."}, "notes": ["Our DFT code projects the states on free atoms' orbitals, made orthogonal by Löwdin's method, and our own script averages over energy, so counts and shares are approximate.", "A shell's centre is the mean energy of the middle 80% of its filled states, over all its element's atoms, and its marks are the means around their 10% and 90% points. Its count includes its share of the bonds, so a formally empty shell has one too.", "What a shell has below the lowest energy that is counted, as in the 2s bands of N, O and F, is left out, so its count can be short.", "Energies are from the valence-band top, and states are counted down to −12 eV, or −17 for K 3p. A shell may have gaps between its marks, so its centre is a mean and needn't be a level. Weight in a distant band can pull a mark far out, and the centre too.", "The shares of the highest filled and the lowest empty state are means over any states that are degenerate with them. Those within 0.3 eV can differ, since a flatter band nearby can outweigh that state.", "The rest of the states lies in shells that aren't named, such as most elements' outer s, or in no orbital, as between the atoms. Most metals' empty p shells aren't projected on, so their neighbours' counts and shares take in part of that weight.", "These states are calculated without spin–orbit coupling, which would split Ta 5d and W 5d.", "The remaining notes are on the crystal's structure and ground state.", "In a wide-gap oxide of Ti, V, Nb, Ta, Mo or W, the gap in r²SCAN is typically 0 to 15% below the measured edge of absorption, by our tests."], "caution": "The crystal's structure or ground state is in some doubt; see the notes after the results.", "structure": {"cell": {"a": 7.33, "b": 10.116, "c": 7.62}, "sites": [["K", "4b", 0.25, 0.165, 0], ["Ta", "4a", 0, 0, 0.375], ["W", "4b", 0.25, 0.7587, 0.6553], ["O", "4b", 0.25, 0.0695, 0.361], ["O", "4b", 0.25, 0.6773, 0.3698], ["O", "8c", 0.069, 0.6298, 1.0509], ["O", "8c", 0.0692, 0.6293, 0.6851]], "relaxed_in": "r²SCAN", "starting_structure": "a calculated one from the Materials Project"}, "values": {"filled_shells": {"K 3p": {"electrons_per_atom": 6.0, "centre_eV": -11.6, "lower_mark_eV": -11.7, "upper_mark_eV": -11.6}, "Ta 5d": {"electrons_per_atom": 2.3, "centre_eV": -3.4, "lower_mark_eV": -5.3, "upper_mark_eV": -1.4}, "W 5d": {"electrons_per_atom": 3.0, "centre_eV": -4.08, "lower_mark_eV": -5.5, "upper_mark_eV": -2.0}, "O 2p": {"electrons_per_atom": 4.9, "centre_eV": -2.18, "lower_mark_eV": -4.8, "upper_mark_eV": -0.4}}, "shares_within_0.3_eV_of_the_valence_band_top_percent": {"O 2p": 97, "Ta 5d": 1, "the rest": 2}, "shares_within_0.3_eV_of_the_conduction_band_bottom_percent": {"W 5d": 52, "O 2p": 24, "Ta 5d": 19, "the rest": 4}, "shares_of_the_highest_filled_state_percent": {"O 2p": 99, "the rest": 1}, "shares_of_the_lowest_empty_state_percent": {"W 5d": 51, "Ta 5d": 25, "O 2p": 20, "the rest": 4}}, "ground_state": {"method": "r²SCAN", "program": "our DFT code", "energy_above_hull_meV_per_atom": 0, "magnetic_order": "none"}, "notes_on_the_results": {"notes": ["The highest energy at which K 3p holds most of the states is −11.50 eV, and the next band begins 5.75 eV above that.", "The remaining notes are on the crystal's structure and ground state.", "The crystal's relaxation moved far from the starting structure."]}, "run_times": {"this_property": ["Our DFT code, r²SCAN single point with density of states (18 atoms, 5×5×5 k-mesh, 11×11×11 k-mesh for the density of states): 40 s on 16 vCPUs (AMD EPYC)."]}}